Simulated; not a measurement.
{"formula": "La7S", "space_group": "Cmcm", "property": "relaxed structure and formation energy", "method": {"name": "r²SCAN", "program": "dft", "known_error": "On alloys and other crystals with few anions or none in our tests, it missed measured formation enthalpies by 0.05 eV per atom and volumes by 1.5% on average. Its competing phases and elements may have used any of our builds. Put on one zero, their energies agreed within 0.13 meV per atom in nine of ten, but about one magnetic run in fifty ended in another state."}, "notes": ["The hull is built from a list of measured and predicted phases of these elements, in the same method. Most of those were relaxed by a learned potential and then loosely by DFT, which in a few left the potential's cell as it was.", "The states at the Fermi level are averaged over about 0.1 eV.", "A label such as La1 counts that element's sites, in the structure's order.", "The formation energy is relative to double hcp La and orthorhombic S₈.", "Our list of phases has no other structure of this formula, so none was compared.", "r²SCAN can give a metal moments that are too large, or that the real one lacks, and can choose the wrong order."], "caution": "Some of these results are doubtful; see the notes after them.", "values": {"formation_energy_eV_per_atom": -0.519, "energy_above_hull_meV_per_atom": 90, "cohesive_energy_eV_per_atom": 4.33, "band_gap_eV": 0.0, "states_at_fermi_level_per_eV_per_atom": 0.91, "unenhanced_sommerfeld_coefficient_mJ_per_K2_per_mol_of_atoms": 2.15, "density_g_per_cm3": 5.97, "volume_Å3_per_atom": 34.92, "magnetic_order": "ferrimagnetic", "kind_of_order_is_decided_in_this_method": false, "net_moment_μB_per_formula_unit": 0.09, "dimensions_of_bonding": 3, "is_polar": false, "nearest_neighbours_Å": {"La–S": 2.96, "La–La": 3.65}, "neighbours": {"La1": "2 S at 2.96 Å (83° apart) and 10 La (4 at 3.76, 4 at 3.88 and 2 at 3.93 Å)", "La2": "12 La at 3.70 to 4.03 Å [cuboctahedron]", "La3": "2 S at 3.05 Å (80° apart) and 10 La at 3.65 to 3.93 Å", "La4": "1 S at 3.44 Å and 12 La at 3.65 to 4.03 Å", "S": "8 La (2 at 2.96, 4 at 3.05 and 2 at 3.44 Å)"}, "lowest_mixture_of_other_formulas": [{"formula": "La", "share_of_atoms": 0.75}, {"formula": "LaS", "space_group": "Fm-3m", "share_of_atoms": 0.25, "formation_energy_eV_per_atom": -2.435, "structure_is_from": "the Materials Project"}], "energy_above_that_mixture_meV_per_atom": 90}, "structure": {"cell": {"a": 3.925, "b": 12.67, "c": 22.47}, "sites": [["La", "4c", 0, -0.0201, 0.25], ["La", "8f", 0, 0.1365, 0.0306], ["La", "8f", 0, 0.3026, 0.6658], ["La", "8f", 0, 0.4207, 0.1114], ["S", "4c", 0, 0.3047, 0.25]], "relaxed_in": "r²SCAN", "before_relaxation": {"source": "a guess, made by putting other elements into a known structure and scaling its cell", "space_group": "Cmcm", "cell": {"a": 3.893, "b": 12.773, "c": 20.566}, "sites": [["La", "4c", 0, 0.062, 0.25], ["La", "8f", 0, 0.1423, 0.0126], ["La", "8f", 0, 0.2552, 0.6454], ["La", "8f", 0, 0.48, 0.109], ["S", "4c", 0, 0.352, 0.25]]}}, "notes_on_the_results": {"notes": ["DFT reaches this structure both by itself and after a learned potential has taken the relaxation's first steps. No distortion of lower symmetry was looked for, except any that an order of spins or orbitals brings, so the crystal may be unstable against one.", "The crystal's relaxation moved far from the starting structure.", "The magnetic order is undecided, since a rougher run with opposed spins, which are slight within the atomic spheres, ended near or below parallel spins and wasn't followed up."]}, "run_times": {"relaxation_and_ground_state": ["The learned potential PET-MAD, first guess at the structure, which DFT may not use (16 atoms): 12 s on 4 vCPUs (Intel Xeon).", "r²SCAN single point, 3 runs (16 atoms): from 26 s (54 k-points, light settings) to 94 s (24 k-points, spin-polarised) on 4 vCPUs (AMD EPYC), summing to 3.0 min.", "r²SCAN single point, 10 runs (16 atoms): from 24 s (216 k-points) to 2.1 min (216 k-points, spin-polarised) on 16 vCPUs (AMD EPYC), summing to 8.8 min.", "r²SCAN relaxation, 5 runs (16 atoms): from 36 s (80 k-points, 8 steps) to 4.5 min (80 k-points, spin-polarised, 11 steps) on 16 vCPUs (AMD EPYC), summing to 10 min.", "r²SCAN single point with band energies (16 atoms, 216 k-points, bands at 90 k-points, spin-polarised): 3.2 min on 16 vCPUs (AMD EPYC).", "Together these used 6.2 vCPU-hours."]}}